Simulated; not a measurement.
{"formula": "BaO", "space_group": "P6_3/mmc", "property": "lattice thermal conductivity", "of": {"temperature_K": 300}, "method": {"name": "the phonons' Boltzmann equation with three-phonon, four-phonon and isotope scattering, and wave-like tunnelling between branches, on forces from r²SCAN+rVV10", "program": "The DFT code, phono3py 4.13 and FourPhonon 1.3, with our own scripts for the force constants", "known_error": "In our test of r²SCAN near 300 K on 7 crystals with such strongly damped phonons, it was typically a factor of 1.4 from the measured value, and mostly too low."}, "notes": ["The conductivity is a mean over directions, for the perfect lattice as it is at 0 K, whether or not that survives to this temperature.", "The force constants were fitted to the forces in 84 randomly displaced supercells, with Born charges found by perturbation theory with r²SCAN.", "The strongest bonds set the cubic forces' share, which says little of a loosely held atom.", "The carriers' medians are weighted by the heat that each mode carries, and that of the free path needn't be the product of the other two. These medians follow whichever modes still carry the heat, so more scattering can raise them.", "Branches are counted from the lowest at each wavevector.", "The phonons' mesh has 3,757 wavevectors, and a listed mode's share of the heat is that of all its equivalent wavevectors together. The modes nearest Γ also stand for the longer waves that the mesh misses, so their shares, and those of the lowest frequencies, depend on the mesh.", "Tunnelling between branches is in the conductivity, and is left out of the shares of the heat and of the medians.", "The grains' walls are taken to scatter every phonon. The values by axis within one grain include tunnelling.", "Wavevectors q are in the reciprocal axes of the conventional cell.", "The remaining notes are on the crystal's structure and ground state.", "The gap in r²SCAN+rVV10 is typically 20 to 30% too narrow, by our tests."], "caution": "Some of these results are doubtful; see the notes after them.", "values": {"conductivity_W_per_m_K": 7.0, "conductivity_by_axis_W_per_m_K": {"a": 5.9, "b": 5.9, "c": 9.2}, "isotopically_pure_conductivity_W_per_m_K": 7.0, "conductivity_in_100_nm_grains_W_per_m_K": 4.5, "conductivity_by_axis_within_one_100_nm_grain_W_per_m_K": {"a": 3.6, "b": 3.6, "c": 6.4}, "frequency_below_which_heat_is_carried_in_100_nm_grains_cm-1": {"50%": 60, "90%": 184}, "percent_of_heat_by_the_lowest_three_branches_in_100_nm_grains": 70, "lattice_thermal_diffusivity_mm2_per_s": 4.5, "isochoric_heat_capacity_MJ_per_m3_K": 1.56, "heat_carriers": {"median_free_path_nm": 33, "median_speed_km_per_s": 2.2, "median_lifetime_ps": 12, "percent_of_heat_capacity_that_carries_half_the_heat": 3.2}, "frequency_below_which_heat_is_carried_cm-1": {"50%": 44, "90%": 117}, "percent_of_heat_by_frequency_cm-1": {"0 to 25": 24, "25 to 50": 32, "50 to 75": 17, "75 to 100": 12, "100 to 125": 6, "125 to 150": 2, "150 to 175": 0, "175 to 200": 2, "200 to 225": 2, "over 225": 4}, "percent_of_heat_by_branch": {"1": 34, "2": 25, "3": 20, "4": 7, "5": 5, "6": 1, "7 to 12": 7}, "modes_that_carry_the_most_heat": [{"branch": 2, "at": "q = (1/17, 0, 0)", "equivalent_wavevectors": 6, "frequency_cm-1": 11, "speed_km_per_s": 2.2, "lifetime_ps": 880, "percent_of_heat": 7.6}, {"branch": 3, "at": "q = (1/17, 0, 0)", "equivalent_wavevectors": 6, "frequency_cm-1": 19, "speed_km_per_s": 3.8, "lifetime_ps": 110, "percent_of_heat": 2.9}, {"branch": 3, "at": "q = (1/17, 0, 1/13)", "equivalent_wavevectors": 12, "frequency_cm-1": 29, "speed_km_per_s": 4.3, "lifetime_ps": 49, "percent_of_heat": 2.9}, {"branch": 2, "at": "q = (1/17, 1/17, 0)", "equivalent_wavevectors": 6, "frequency_cm-1": 19, "speed_km_per_s": 2.2, "lifetime_ps": 320, "percent_of_heat": 2.1}, {"branch": 1, "at": "q = (0, 0, 1/13)", "equivalent_wavevectors": 2, "frequency_cm-1": 10, "speed_km_per_s": 2.2, "lifetime_ps": 500, "percent_of_heat": 1.5}, {"branch": 2, "at": "q = (0, 0, 1/13)", "equivalent_wavevectors": 2, "frequency_cm-1": 10, "speed_km_per_s": 2.2, "lifetime_ps": 500, "percent_of_heat": 1.5}, {"branch": 2, "at": "q = (2/17, 0, 0)", "equivalent_wavevectors": 6, "frequency_cm-1": 22, "speed_km_per_s": 2.2, "lifetime_ps": 230, "percent_of_heat": 1.4}, {"branch": 1, "at": "q = (1/17, 0, 1/13)", "equivalent_wavevectors": 12, "frequency_cm-1": 11, "speed_km_per_s": 2.1, "lifetime_ps": 87, "percent_of_heat": 1.3}], "heat_capacity_weighted_anharmonic_linewidth_percent_of_frequency": 5.3, "cubic_forces_at_classical_thermal_displacements_percent_of_harmonic": 20, "four_phonon_percent_of_heat_carrying_phonons_scattering": 9, "tunnelling_percent_of_conductivity": 2}, "measured": ["Measured on BaO (Fm-3m): thermal conductivity 2.3 W/(m K) (300 K).", "Measured on BaO (Fm-3m): thermal conductivity 3 W/(m K) (ceramic, 298 K).", "Measured on BaO (Fm-3m): thermal conductivity 3 W/(m K) (300 K, experimental value quoted from Landolt-Börnstein)."], "structure": {"cell": {"a": 4.519, "c": 5.552}, "sites": [["Ba", "2c", "1/3", "2/3", 0.25], ["O", "2d", "1/3", "2/3", 0.75]], "relaxed_in": "r²SCAN+rVV10", "starting_structure": "a calculated one from the Materials Project"}, "ground_state": {"method": "r²SCAN+rVV10", "program": "dft", "energy_above_hull_meV_per_atom": 69, "magnetic_order": "none"}, "notes_on_the_results": {"notes": ["The conductivity would be 13% higher without four-phonon scattering, and 10% lower in the relaxation-time approximation.", "Our own correction for the longest sound waves, which phono3py's mesh samples poorly, gives 8% of the conductivity.", "By the fitted force constants, the lowest optical mode at Γ is 76 cm⁻¹, moving the atoms mostly perpendicular to c, with 90% of its kinetic energy on Ba; and the lowest mode of the waves that double the cell, at M, is 28 cm⁻¹, moving the atoms mostly perpendicular to c, with 87% of its kinetic energy on Ba and 13% on O. Under 40 cm⁻¹ the fit can be off by tens of cm⁻¹, and can hide a weak instability. A mode can be low because its atoms are heavy, so these shares needn't show which atom is held most loosely.", "At 300 K its phonons are strongly damped. Heat then also shifts their frequencies, which is left out, and can change the value by a third or more.", "A separate calculation of its harmonic spectrum, by frozen waves, found no imaginary mode at its own wavevectors.", "The remaining notes are on the crystal's structure and ground state.", "The crystal's relaxation began in space group P6_3mc with 4 atoms in the primitive cell, and ended within 0.03 Å of the higher symmetry of space group P6_3/mmc.", "The crystal lies 69 meV per atom above another structure of this formula, a measured one (COD 9008599) in space group Fm-3m."]}, "run_times": {"this_property": ["Drawing of randomly displaced supercells: 1 s on 4 vCPUs (Intel Xeon).", "r²SCAN+rVV10 single point, 72 runs: from 6 s (16 atoms, 2×2×2 k-mesh) to 16 s (28 atoms, 2×2×2 k-mesh) on 4 vCPUs (AMD EPYC), summing to 13 min.", "r²SCAN+rVV10 single point, 16 runs (32 atoms): from 6 s (2×2×2 k-mesh) to 10 s (12 k-points) on 16 vCPUs (AMD EPYC), summing to 2.1 min.", "r²SCAN DFPT permittivity and Born charges with their ground state (4 atoms, 180 k-points, further k-points of its own for the field's response): 15 s on 4 vCPUs (AMD EPYC).", "phono3py and FourPhonon, phonon Boltzmann transport with three-phonon scattering and randomly sampled four-phonon processes, after a fit of force constants to given forces (4 atoms, 3,757 three-phonon q-points): 3.4 min on 16 vCPUs (AMD EPYC).", "Together these used 2.4 vCPU-hours."]}}